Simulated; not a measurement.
{"material": "amorphous MgZnO₂ on Si", "family": "amorphous insulators on silicon, germanium and other cubic channels", "design": {"channel": "Si", "host": "Zn", "guest": "Mg", "share": 0.5, "nitrogen": 0}, "what": "one cell of amorphous MgZnO₂", "formula": "Mg34Zn34O68", "method": "Quenched from the melt with the learned potential PET-MAD, which also gave the vibrations, and relaxed with its cell in r²SCAN (our DFT code). The gap with vibrations is from one snapshot, so its difference from the gap at rest is noisy. A gap is at Γ. It passes over one filled level for every 20 anions, and up to as many empty ones that are spread over fewer than ten atoms. The optical permittivity is from r²SCAN in VASP.", "check_against_measurements": {"summary": "This method failed its check, against internal photoemission from one group on 12 channels and photoemission from seven groups on silicon. Between channels, a change in the insulator's conduction edge over the channel's valence edge was 0.68 eV off (root mean square), where 0.5 was allowed and predicting no change gives 0.70. A change of insulator was 0.69 eV off for electrons, against 0.64, and 0.87 for holes, against 0.92. Without silica, both were about twice as far off as predicting no change. Against internal photoemission, the conduction edges of insulators other than silica lay 0.5 eV too low on silicon, on average, and 0.5 eV too high on germanium. Barriers for holes were 0.7 eV too high on average, and Al₂O₃'s and HfO₂'s on silicon 0.9 to 2.3 eV too high. Nine of the alloy channels weren't compared, SiGe among them. The channel's gap, which the barrier for electrons subtracts, is unchecked, as are the density, the permittivity and the bonds.", "properties": {}}, "caveats": ["By our own rule, a cell is partly crystallised if its cations' strongest Bragg peak is over half a perfect crystal's. Glassy ones have 0.15 to 0.4 of it, and some lie between.", "The hybrid's gaps of these glasses can miss those of real films by about 2 eV either way. Silica's is 9.9 eV against a measured 8.9 (Afanas'ev and Stesmans, 2000)."], "quench_ps": 14.1, "partly_crystallised": false, "density_g_cm3": 4.07, "optical_permittivity_zz": 3.402, "gap_ev": {"r2scan": 2.063, "hse06": 3.185, "dielectric_dependent_pbe0": 4.325, "dielectric_dependent_pbe0_with_vibrations": 4.167}, "cations": {"Mg": {"anions_around": 4.471, "median_bond_angstrom": 2.006}, "Zn": {"anions_around": 3.794, "median_bond_angstrom": 1.976}}, "largest_force_left_ev_angstrom": 0.052, "structure_from_learned_potential": {"lattice_angstrom": [[11.94, 0.0, 0.0], [0.0, 11.94, 0.0], [0.0, 0.0, 11.94]], "sites_fractional": [["O", 0.4375, 0.3396, 0.844], ["Mg", 0.2453, 0.847, 0.5066], ["O", 0.6932, 0.4669, 0.935], ["O", 0.7092, 0.7084, 0.5781], ["Mg", 0.9386, 0.952, 0.1654], ["O", 0.5383, 0.0869, 0.7656], ["Mg", 0.6894, 0.487, 0.0947], ["Mg", 0.5876, 0.4759, 0.3522], ["Zn", 0.8796, 0.1157, 0.9804], ["O", 0.938, 0.088, 0.5894], ["Zn", 0.0956, 0.1442, 0.1341], ["O", 0.542, 0.7687, 0.7485], ["O", 0.4456, 0.9754, 0.0875], ["O", 0.0794, 0.8366, 0.5178], ["Zn", 0.4912, 0.059, 0.9326], ["O", 0.6774, 0.1276, 0.5483], ["Mg", 0.5321, 0.0718, 0.5959], ["Zn", 0.8389, 0.5762, 0.2686], ["Zn", 0.1863, 0.3117, 0.699], ["O", 0.0844, 0.6073, 0.6729], ["Mg", 0.1783, 0.5803, 0.26], ["O", 0.8198, 0.6027, 0.1077], ["Mg", 0.3066, 0.4429, 0.8611], ["Zn", 0.588, 0.2971, 0.1753], ["Zn", 0.8102, 0.7656, 0.088], ["O", 0.852, 0.0141, 0.8706], ["Zn", 0.1169, 0.8041, 0.1186], ["O", 0.7774, 0.7575, 0.9208], ["Mg", 0.5812, 0.4169, 0.826], ["O", 0.1798, 0.0606, 0.4645], ["O", 0.1352, 0.7456, 0.2723], ["O", 0.089, 0.309, 0.5674], ["Mg", 0.1299, 0.2148, 0.4459], ["Zn", 0.3019, 0.7713, 0.2535], ["O", 0.1495, 0.3912, 0.8375], ["Zn", 0.2439, 0.6504, 0.9899], ["Zn", 0.6292, 0.6283, 0.6856], ["Mg", 0.6915, 0.0193, 0.8066], ["Mg", 0.2469, 0.6085, 0.6783], ["Zn", 0.3706, 0.6081, 0.4389], ["Mg", 0.4426, 0.4425, 0.6195], ["Zn", 0.0621, 0.3848, 0.2715], ["O", 0.774, 0.905, 0.1636], ["Mg", 0.7663, 0.7155, 0.4327], ["Mg", 0.9645, 0.5118, 0.4517], ["Zn", 0.7962, 0.0204, 0.5395], ["O", 0.3357, 0.4202, 0.0277], ["Zn", 0.4376, 0.2154, 0.7426], ["O", 0.9294, 0.3611, 0.7478], ["O", 0.5853, 0.0418, 0.2801], ["O", 0.8539, 0.3987, 0.524], ["Mg", 0.4592, 0.2966, 0.434], ["O", 0.6338, 0.3256, 0.4148], ["O", 0.5305, 0.1934, 0.0647], ["O", 0.0915, 0.065, 0.7966], ["Mg", 0.8007, 0.5933, 0.9069], ["O", 0.1281, 0.2348, 0.008], ["Mg", 0.6172, 0.9533, 0.1084], ["Zn", 0.8091, 0.4637, 0.6623], ["Mg", 0.9072, 0.8588, 0.9063], ["Mg", 0.9377, 0.2735, 0.6091], ["Mg", 0.0139, 0.3404, 0.9327], ["O", 0.9978, 0.9604, 0.3283], ["Zn", 0.4093, 0.2738, 0.9929], ["O", 0.2258, 0.4118, 0.2269], ["O", 0.9125, 0.4374, 0.3086], ["O", 0.6873, 0.6097, 0.3348], ["O", 0.4632, 0.4808, 0.4601], ["Zn", 0.4424, 0.8127, 0.0735], ["O", 0.0131, 0.3906, 0.1064], ["Zn", 0.4563, 0.9684, 0.3935], ["O", 0.7909, 0.6006, 0.7432], ["Mg", 0.8755, 0.2963, 0.1313], ["Zn", 0.188, 0.1477, 0.8899], ["O", 0.9561, 0.8383, 0.7497], ["O", 0.9689, 0.8302, 0.0558], ["O", 0.6228, 0.9581, 0.9436], ["Zn", 0.2085, 0.4228, 0.5011], ["O", 0.1196, 0.5074, 0.4012], ["Mg", 0.9495, 0.0088, 0.7369], ["O", 0.2824, 0.4509, 0.6469], ["Zn", 0.3122, 0.1438, 0.5317], ["O", 0.5075, 0.9134, 0.5418], ["O", 0.3158, 0.8924, 0.3582], ["O", 0.3349, 0.1202, 0.9466], ["O", 0.2823, 0.285, 0.439], ["O", 0.8658, 0.2701, 0.9682], ["O", 0.134, 0.5966, 0.0907], ["O", 0.2823, 0.7821, 0.0815], ["O", 0.4478, 0.308, 0.2591], ["Mg", 0.4232, 0.8191, 0.6467], ["O", 0.3271, 0.7015, 0.5601], ["Zn", 0.5747, 0.6632, 0.2169], ["O", 0.5495, 0.5101, 0.1838], ["Mg", 0.458, 0.1136, 0.1944], ["Mg", 0.6207, 0.8025, 0.8935], ["Zn", 0.0475, 0.7552, 0.6512], ["O", 0.4903, 0.2879, 0.6032], ["O", 0.1391, 0.981, 0.1391], ["O", 0.6965, 0.3546, 0.7254], ["Mg", 0.653, 0.2876, 0.583], ["O", 0.9252, 0.1184, 0.1367], ["O", 0.5193, 0.709, 0.9818], ["O", 0.2975, 0.6119, 0.8444], ["O", 0.0815, 0.2165, 0.2909], ["O", 0.297, 0.1166, 0.2203], ["Zn", 0.6594, 0.1496, 0.3827], ["Mg", 0.3877, 0.4653, 0.1869], ["Mg", 0.8017, 0.363, 0.8561], ["O", 0.942, 0.5086, 0.9124], ["Zn", 0.1816, 0.3871, 0.0705], ["O", 0.9138, 0.6646, 0.3931], ["Mg", 0.2853, 0.2678, 0.2756], ["Mg", 0.0178, 0.7891, 0.3726], ["Mg", 0.6497, 0.8559, 0.5763], ["O", 0.2821, 0.1746, 0.6909], ["O", 0.4496, 0.1201, 0.4551], ["O", 0.5629, 0.816, 0.2096], ["Zn", 0.9835, 0.5483, 0.0619], ["Mg", 0.7942, 0.3432, 0.3703], ["Zn", 0.8142, 0.7644, 0.7056], ["O", 0.2865, 0.9018, 0.6549], ["Mg", 0.1997, 0.0053, 0.3023], ["O", 0.733, 0.3557, 0.1882], ["Zn", 0.456, 0.6534, 0.8452], ["Zn", 0.6819, 0.9032, 0.3021], ["Zn", 0.0338, 0.9925, 0.4967], ["O", 0.7493, 0.9276, 0.6822], ["Mg", 0.0282, 0.4945, 0.7739], ["Zn", 0.2867, 0.0207, 0.0766], ["O", 0.8187, 0.1834, 0.3666], ["Zn", 0.9437, 0.1169, 0.3115], ["Zn", 0.2133, 0.0196, 0.7112], ["O", 0.3457, 0.6154, 0.2793], ["O", 0.5125, 0.5359, 0.7364], ["O", 0.7512, 0.886, 0.4416]]}, "structure_after_r2scan": {"lattice_angstrom": [[12.342, 0.062, -0.129], [0.062, 11.564, -0.171], [-0.129, -0.171, 11.831]], "sites_fractional": [["O", 0.4402, 0.3404, 0.8411], ["Mg", 0.2414, 0.8348, 0.5088], ["O", 0.6884, 0.4675, 0.9289], ["O", 0.7036, 0.7352, 0.5879], ["Mg", 0.896, 0.9338, 0.1908], ["O", 0.535, 0.0838, 0.7567], ["Mg", 0.6321, 0.5521, 0.0624], ["Mg", 0.5949, 0.4533, 0.3387], ["Zn", 0.8777, 0.1352, 0.0002], ["O", 0.9432, 0.0911, 0.5901], ["Zn", 0.0881, 0.1156, 0.1279], ["O", 0.5333, 0.7704, 0.7665], ["O", 0.4679, 0.9769, 0.0838], ["O", 0.0813, 0.8326, 0.5305], ["Zn", 0.484, 0.0429, 0.9133], ["O", 0.6695, 0.1017, 0.5409], ["Mg", 0.5196, 0.0734, 0.5831], ["Zn", 0.8151, 0.5785, 0.2723], ["Zn", 0.1916, 0.3078, 0.7008], ["O", 0.0965, 0.6049, 0.6791], ["Mg", 0.1804, 0.5758, 0.2658], ["O", 0.7904, 0.5893, 0.1091], ["Mg", 0.3073, 0.4407, 0.8644], ["Zn", 0.5971, 0.2999, 0.1564], ["Zn", 0.7966, 0.753, 0.0848], ["O", 0.8534, 0.0317, 0.8812], ["Zn", 0.0969, 0.8047, 0.1362], ["O", 0.7767, 0.7593, 0.9147], ["Mg", 0.584, 0.4077, 0.815], ["O", 0.1738, 0.0613, 0.4554], ["O", 0.1324, 0.7404, 0.2863], ["O", 0.0917, 0.3146, 0.571], ["Mg", 0.132, 0.2212, 0.4417], ["Zn", 0.2942, 0.7684, 0.2473], ["O", 0.151, 0.3911, 0.8423], ["Zn", 0.2705, 0.6792, 0.9898], ["Zn", 0.6274, 0.6386, 0.6802], ["Mg", 0.6965, 0.0329, 0.8032], ["Mg", 0.2535, 0.6096, 0.6854], ["Zn", 0.3767, 0.6007, 0.444], ["Mg", 0.4429, 0.4359, 0.615], ["Zn", 0.0594, 0.3828, 0.2578], ["O", 0.7422, 0.8951, 0.1535], ["Mg", 0.7612, 0.7215, 0.4422], ["Mg", 0.9619, 0.5085, 0.4412], ["Zn", 0.8163, 0.0429, 0.4988], ["O", 0.3332, 0.4065, 0.0273], ["Zn", 0.4275, 0.209, 0.7389], ["O", 0.9298, 0.3493, 0.7594], ["O", 0.6086, 0.0682, 0.2526], ["O", 0.8675, 0.3968, 0.5217], ["Mg", 0.4566, 0.2877, 0.4292], ["O", 0.641, 0.316, 0.426], ["O", 0.5383, 0.1904, 0.0558], ["O", 0.0902, 0.0535, 0.7906], ["Mg", 0.8008, 0.5913, 0.8997], ["O", 0.1121, 0.2205, 0.0078], ["Mg", 0.6293, 0.0157, 0.0917], ["Zn", 0.8064, 0.4536, 0.657], ["Mg", 0.9004, 0.8685, 0.9205], ["Mg", 0.9481, 0.2686, 0.6115], ["Mg", 0.0088, 0.3402, 0.9328], ["O", 0.9778, 0.9506, 0.3382], ["Zn", 0.4113, 0.2623, 0.9858], ["O", 0.2255, 0.4095, 0.2197], ["O", 0.9062, 0.4331, 0.2926], ["O", 0.6769, 0.6064, 0.3525], ["O", 0.4698, 0.471, 0.4546], ["Zn", 0.4813, 0.8115, 0.0996], ["O", 0.0272, 0.4218, 0.096], ["Zn", 0.4527, 0.931, 0.3947], ["O", 0.7824, 0.594, 0.7356], ["Mg", 0.8527, 0.4025, 0.125], ["Zn", 0.1846, 0.1275, 0.8966], ["O", 0.9542, 0.8321, 0.7667], ["O", 0.9487, 0.8206, 0.0749], ["O", 0.6287, 0.9707, 0.9332], ["Zn", 0.2056, 0.427, 0.5052], ["O", 0.1122, 0.4975, 0.3959], ["Mg", 0.9344, 0.0053, 0.7363], ["O", 0.2882, 0.4475, 0.6488], ["Zn", 0.3102, 0.1281, 0.5202], ["O", 0.5178, 0.905, 0.542], ["O", 0.3061, 0.882, 0.3662], ["O", 0.3332, 0.1059, 0.9437], ["O", 0.282, 0.2842, 0.4369], ["O", 0.862, 0.2949, 0.991], ["O", 0.152, 0.645, 0.0821], ["O", 0.3238, 0.7978, 0.0886], ["O", 0.4503, 0.302, 0.2552], ["Mg", 0.4327, 0.8219, 0.6466], ["O", 0.3307, 0.6965, 0.5671], ["Zn", 0.5451, 0.6625, 0.272], ["O", 0.5333, 0.52, 0.1855], ["Mg", 0.4616, 0.1224, 0.2031], ["Mg", 0.6254, 0.8076, 0.9003], ["Zn", 0.0442, 0.754, 0.6649], ["O", 0.49, 0.2718, 0.5985], ["O", 0.1563, 0.9629, 0.1391], ["O", 0.7015, 0.3366, 0.723], ["Mg", 0.6481, 0.2674, 0.5848], ["O", 0.9296, 0.0867, 0.1415], ["O", 0.5512, 0.6944, 0.9984], ["O", 0.3143, 0.6142, 0.8498], ["O", 0.083, 0.2145, 0.2838], ["O", 0.3045, 0.1097, 0.2141], ["Zn", 0.6621, 0.1524, 0.3779], ["Mg", 0.3838, 0.4602, 0.1881], ["Mg", 0.797, 0.3525, 0.856], ["O", 0.9464, 0.5258, 0.9043], ["Zn", 0.1855, 0.3647, 0.0635], ["O", 0.9028, 0.6634, 0.3957], ["Mg", 0.2863, 0.2649, 0.2724], ["Mg", 0.0136, 0.7834, 0.3825], ["Mg", 0.6705, 0.8991, 0.5682], ["O", 0.2813, 0.1702, 0.6816], ["O", 0.4412, 0.1029, 0.4344], ["O", 0.5253, 0.8223, 0.271], ["Zn", 0.0297, 0.5739, 0.0261], ["Mg", 0.7972, 0.3367, 0.3716], ["Zn", 0.8107, 0.7713, 0.7137], ["O", 0.3047, 0.9202, 0.6382], ["Mg", 0.2141, 0.0039, 0.3005], ["O", 0.7166, 0.3722, 0.216], ["Zn", 0.4694, 0.6467, 0.8496], ["Zn", 0.6629, 0.9105, 0.2956], ["Zn", 0.0377, 0.9931, 0.4967], ["O", 0.7718, 0.9421, 0.6889], ["Mg", 0.0309, 0.4887, 0.7681], ["Zn", 0.3058, 0.9923, 0.0802], ["O", 0.827, 0.1704, 0.3845], ["Zn", 0.9486, 0.1259, 0.3034], ["Zn", 0.2073, 0.0147, 0.7043], ["O", 0.3414, 0.611, 0.2855], ["O", 0.5224, 0.5327, 0.7269], ["O", 0.7542, 0.8939, 0.4259]]}, "run_times": ["r²SCAN and HSE06 on the channel's crystal in our DFT code (8 atoms): 26 s on 16 vCPUs (Intel Xeon).", "melt, quench and vibrations of the glass with PET-MAD, 6 runs (136 atoms): 1,378 to 4,436 s each on 4 vCPUs (AMD EPYC, Intel Xeon).", "r²SCAN relaxation of the glass in our DFT code, 6 runs (136 atoms): 295 to 636 s each on 16 vCPUs (AMD EPYC, Intel Xeon).", "levels of the glass in our DFT code, once with HSE06 and twice with dielectric-dependent PBE0, 6 runs (136 atoms): 418 to 1,185 s each on 16 vCPUs (AMD EPYC, Intel Xeon).", "melt and quench of the insulator on the channel with PET-MAD, 10 runs (256 atoms): 845 to 4,415 s each on 16 vCPUs (AMD EPYC, Intel Xeon).", "r²SCAN relaxation of the stack in our DFT code, 10 runs (256 atoms): 125 to 517 s each on 16 vCPUs (AMD EPYC, Intel Xeon)."]}